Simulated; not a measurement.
{"formula": "Tl2SnS3", "space_group": "C2/m", "property": "relaxed structure and ground state", "method": {"name": "r²SCAN+D3", "program": "dft", "in_general": "The crystal is relaxed with density functional theory in a plane-wave PAW code, using r²SCAN+D3, with spin. That is r²SCAN, a meta-GGA functional, with the D3(BJ) correction for dispersion forces. DFT starts from a learned potential's guess (PET-MAD or PET-OMat) where that lies near the starting structure, and from the starting structure too where the guess goes far. A few collinear magnetic orders are tried wherever a moment survives, and the relaxation keeps the starting symmetry unless such an order lowers it. All this is at 0 K, for perfectly ordered crystals, without zero-point energy, spin–orbit coupling or a Hubbard U. D3 adds an attraction between pairs of atoms, whose strength goes by their elements and their numbers of neighbours. It is used with Becke–Johnson damping and without its three-body term. D4 has one, but its pair terms differ too, since they depend on charges and have other fitted numbers. In the binding between layers, chains or molecules, that difference outweighed the triples in about half of 38 crystals that we compared. For some elements the pairs' strength can change abruptly with the number of neighbours, which put steps of up to 75 meV per atom in the energies of their measured crystals as we scaled the cells. Such steps turned up with Cr, Mn, Fe, Co, Ni, Ge, Mo, Tc, Ru, Pd, In, Sn, W, Re, Tl and Pb, though seldom with some of them.", "caveats": ["Spin–orbit coupling, which is left out, may narrow this gap. In our tests on 202 insulators with thallium, pooled over methods from PBE and r²SCAN to hybrids and G₀W₀, it took 0.15 eV off the gap in the median, and up to 1.0."]}, "notes": ["The dispersion term of r²SCAN+D3 can change abruptly with an atom's number of neighbours. As we scaled measured crystals' cells, this put steps of up to 6 meV per atom in the energies of some with Sn, and of up to 6 meV per atom in the energies of some with Tl. We didn't check this crystal or its elements' references for such a step. One could make its cell and energy wrong."], "structure": {"cell": {"a": 23.069, "b": 3.855, "c": 7.387, "beta": 93.07}, "sites": [["Tl", "4i", 0.0081, 0, 0.2527], ["Tl", "4i", 0.1612, 0, 0.7794], ["Sn", "4i", 0.3499, 0, 0.7267], ["S", "4i", 0.2165, 0, 0.2772], ["S", "4i", 0.4103, 0, 0.4781], ["S", "4i", 0.4134, 0, 0.9899]], "relaxed_in": "r²SCAN+D3", "starting_structure": "a measured one from the Crystallography Open Database", "before_relaxation": {"space_group": "C2/m", "cell": {"a": 23.052, "b": 3.837, "c": 7.386, "beta": 94.04}, "sites": [["Tl", "4i", 0.0059, 0, 0.2525], ["Tl", "4i", 0.1636, 0, 0.7875], ["Sn", "4i", 0.3509, 0, 0.7188], ["S", "4i", 0.2141, 0, 0.288], ["S", "4i", 0.4106, 0, 0.472], ["S", "4i", 0.413, 0, 0.9884]]}}, "values": {"volume_Å3_per_atom": 27.33, "density_g_per_cm3": 6.32, "formation_energy_eV_per_atom": -0.507, "band_gap_eV": 1.14, "least_direct_gap_eV": 1.14, "magnetic_order": "none"}, "measured": ["Measured at an unlisted temperature: a = 23.052 Å, b = 3.837 Å, c = 7.386 Å and β = 94.04° (Monatshefte für Chemie 115, 1133, 1984; COD 1540278). The relaxed volume is 0.7% larger. In the measured cell, the relaxed fractional coordinates put every atom within 0.10 Å of its measured place."], "notes_on_the_results": {"notes": ["Relaxed Tl₂SnS₃: space group C2/m, 12 atoms in the primitive cell, 27.33 Å³ per atom, 6.32 g/cm³", "Neighbours: Tl1 has 8 S at 3.25 to 3.46 Å and 2 Tl at 3.69 and 3.73 Å [TlS₈ cube]. Tl2 has 6 S (2 at 3.12, 2 at 3.14 and 2 at 3.46 Å) [1 more S at 3.83 Å]. Sn has 4 S (1 at 2.36, 1 at 2.37 and 2 at 2.46 Å) [SnS₄ tetrahedron, angles 103 to 113°]. S1 has 2 Sn at 2.46 Å (103° apart) and 2 Tl at 3.46 Å. S2 has 1 Sn at 2.36 Å and 6 Tl (2 at 3.12, 2 at 3.29 and 2 at 3.46 Å). S3 has 1 Sn at 2.37 Å and 6 Tl (2 at 3.14, 2 at 3.25 and 2 at 3.44 Å). The shortest Tl–Sn distance is 3.80 Å and Sn–Sn 3.85 Å.", "Formation energy: −0.507 eV per atom, from hcp Tl (space group P6_3/mmc), grey Sn (space group Fd-3m) and orthorhombic S₈ (space group Fddd).", "Magnetism: no moments survive from a start with parallel spins.", "Band gap (r²SCAN+D3): 1.14 eV, direct, at Γ. Spin–orbit coupling, which is left out, may narrow this gap. In our tests on 202 insulators with thallium, pooled over methods from PBE and r²SCAN to hybrids and G₀W₀, it took 0.15 eV off the gap in the median, and up to 1.0."]}, "run_times": {"this_calculation": ["r²SCAN+D3 single point (12 atoms, 36 k-points, spin-polarised): 11 s on 4 vCPUs (AMD EPYC).", "r²SCAN+D3 relaxation, 2 runs (12 atoms): 7 s (120 k-points, 4 steps) and 14 s (36 k-points, 11 steps) on 16 vCPUs.", "r²SCAN+D3 single point with band energies (12 atoms, 36 k-points, bands at 75 k-points): 8 s on 16 vCPUs (AMD EPYC).", "r²SCAN+D3 single point with band energies, 2 runs (12 atoms, 36 k-points): 6 s (bands at 20 k-points) and 6 s (bands at 15 k-points) on 4 vCPUs (AMD EPYC).", "s-dftd3, D3 dispersion energies at several volumes (12 atoms): 1 s on 4 vCPUs (AMD EPYC).", "Together these used 9.3 vCPU-minutes."]}}